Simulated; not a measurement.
{"material": "CaZr₀.₂₅Sn₀.₇₅O₃/KTaO₃ on KTaO₃(001)", "family": "junctions of perovskite oxides", "design": {"substrate": "KTaO3", "face": "001", "first": "CaZr0.25Sn0.75O3", "second": "KTaO3"}, "junction": "CaZr₀.₂₅Sn₀.₇₅O₃/KTaO₃ on KTaO₃(001)", "structure": "perovskite", "substrate": "KTaO₃", "face": "(001)", "method": {"program": "dft", "version": "0.2.0 for most permittivities and relaxations of superlattices", "settings": "PAW at 520 eV. Each layer is relaxed in r²SCAN as a strained bulk crystal. Its band edges are those of a dielectric-dependent hybrid, which is PBE0 with its share of exact exchange set once to the inverse of the layer's electronic permittivity in r²SCAN. r²SCAN adds the shifts from a finer k-mesh and from spin–orbit coupling. The potentials at the atoms of an r²SCAN superlattice line up the two layers, whose middles are held while the interfaces relax, and the barriers are the mean of its two interfaces'."}, "check_against_measurements": {"summary": "The barrier for holes was compared with five measured junctions (Schafranek et al., 2011; Treske et al., 2015; Baniecki et al., 2017; Kim et al., 2019; Hoffmann et al., 2026), which are too few for a verdict. Two of the five are photoemission values that their authors think 0.3 and 0.4 eV too small, and two more junctions were left out since laboratories disagree. Its mean error was 0.58 eV in a value, more than the measured values' mean size of 0.34 eV, and 0.43 eV in a change between two junctions, which beats predicting no change (0.73 eV) only through one of the five. Two barriers calculated as 1.1 eV were measured as 0.16 and 0.30 eV, and one calculated as −0.54 eV as 0.15 eV. HSE06, which hadn't been chosen beforehand, did better on the same five, with 0.37 eV in a value and 0.16 eV in a change. The barrier for electrons did worse than predicting no change, with a mean error of 1.2 eV on six junctions, whose values were derived from valence offsets and gaps, or from tunnelling fits that their authors call underestimates (Kim et al., 2017 and 2019; Cho et al., 2021). Alloys and the gaps are unchecked.", "properties": {"barrier for holes": {"bar": "missed, with too few cases, an error in a change of 0.43 eV, against a bar of 0.35 and 0.73 for predicting no change, and an error in a value of 0.58 eV, against a bar of 0.17", "least_change_taken_as_resolved": "0.75 eV"}}, "failed": {"barrier for electrons": "an error in a change of 0.83 eV, against a bar of 0.13 and 0.27 for predicting no change"}}, "warnings": "An alloy is one small ordered cell, the interfaces are undoped, and the atoms don't vibrate. Whether a layer could be grown, or would relax its strain, separate or take another structure, is untested. Each bulk layer keeps a centre of inversion, so a ferroelectric is calculated unpolarised. The superlattice's free planes can polarise. In five junctions with a titanate, barring their moves in the plane changed the r²SCAN line-up by up to 0.05 eV. Relaxed in the DFT code's r²SCAN, eleven alloys' lattice constants lay from 0.1% below to 0.8% above the interpolated ones, so an alloy's strains can be out by that much. Two B cations in equal amounts are in rock-salt order, whose gap may be far from a random alloy's. The layers share an AO plane at one interface and a BO₂ plane at the other, and the barriers are the mean of the two. Those planes leave no charge even where the cations' valences differ, so any electron gas is left out.", "definitions": "The barrier for electrons is the second layer's conduction edge less the first's, and that for holes is the first's valence edge less the second's. Of the four methods, the last is the result, and the only one that the check against measurements speaks of. The substrate only sets the lattice in the plane. Strain is positive under tension, against a lattice that in an alloy is interpolated linearly between calculated ones.", "barriers_from_the_first_layer_into_the_second_eV": {"r²SCAN": {"electrons": -1.136, "holes": -0.196}, "HSE06": {"electrons": -1.076, "holes": -0.271}, "dielectric-dependent hybrid": {"electrons": -1.193, "holes": -0.557}, "that hybrid with spin–orbit coupling": {"electrons": -1.344, "holes": -0.558}}, "calculated_alignment": "straddling (type I)", "layers": [{"material": "CaZr₀.₂₅Sn₀.₇₅O₃", "is_an_ordered_model_of_an_alloy": true, "strains_along_the_cell_vectors_in_the_plane_percent": [0.55, 0.55], "principal_strains_in_the_plane_percent": [0.55, 0.55], "strain_along_the_growth_percent": -0.38, "mean_bonds_A": {"Zr–O": 2.091, "Sn–O": 2.069}, "mean_B_O_B_angles_degrees": {"in the plane": 147.8, "across the plane": 145.3}, "electronic_permittivity_r2scan": 3.98, "share_of_exact_exchange": 0.251, "orbitals_of_the_edges_r2scan": {"valence": {"O 2p": 0.988}, "conduction": {"O 2s": 0.235, "O 2p": 0.212, "Zr 5s": 0.029, "Zr 4d": 0.006, "Sn 5s": 0.365, "Ca 3s": 0.007, "Ca 4s": 0.143}}, "gap_eV": {"r²SCAN": 3.958, "HSE06": 4.926, "dielectric-dependent hybrid": 5.673, "that hybrid with spin–orbit coupling": 5.676}, "structure_before_relaxing_A": {"symbols": ["O", "O", "O", "O", "O", "O", "O", "O", "O", "O", "O", "O", "Zr", "Sn", "Sn", "Sn", "Ca", "Ca", "Ca", "Ca"], "cell": [[5.643, 0.0, 0.0], [0.0, 5.643, 0.0], [0.0, 0.0, 7.91081]], "positions": [[1.269675, 1.551825, -0.197759], [4.091175, 1.269675, 0.197759], [1.551825, 4.373325, -0.197759], [4.373325, 4.091175, 0.197759], [0.282165, 0.0, 1.977702], [2.539335, 2.8215, 1.977702], [1.269675, 1.551825, 4.153164], [4.091175, 1.269675, 3.757645], [1.551825, 4.373325, 4.153164], [4.373325, 4.091175, 3.757645], [-0.282165, 0.0, 5.933107], [3.103665, 2.8215, 5.933107], [0.0, 0.0, 0.0], [2.8215, 2.8215, 0.0], [0.0, 0.0, 3.955405], [2.8215, 2.8215, 3.955405], [2.8215, 0.0, 1.977702], [0.0, 2.8215, 1.977702], [2.8215, 0.0, 5.933107], [0.0, 2.8215, 5.933107]]}, "structure_after_relaxing_A": {"symbols": ["O", "O", "O", "O", "O", "O", "O", "O", "O", "O", "O", "O", "Zr", "Sn", "Sn", "Sn", "Ca", "Ca", "Ca", "Ca"], "cell": [[5.643, 0.0, 0.0], [0.0, 5.643, 0.0], [-0.012553, 0.037927, 7.906949]], "positions": [[1.128783, 1.736532, 7.491547], [3.931665, 1.138271, 0.404145], [1.698782, 4.542656, 7.502804], [4.501664, 3.944395, 0.415402], [0.562509, 0.216091, 2.000554], [2.224471, 3.047798, 1.983824], [1.134221, 1.69467, 4.389679], [3.953238, 1.168139, 3.514024], [1.677209, 4.512788, 4.392925], [4.496226, 3.986257, 3.51727], [5.067938, -0.178164, 5.906395], [3.405976, 2.633129, 5.923125], [-0.0, 0.0, 0.0], [2.8215, 2.8215, 0.0], [-0.006276, 0.018964, 3.953475], [2.815224, 2.840464, 3.953475], [2.871451, -0.261156, 1.985059], [-0.072037, 2.570081, 1.998906], [2.758996, 0.299084, 5.92189], [0.059485, 3.110846, 5.908043]]}}, {"material": "KTaO₃", "is_an_ordered_model_of_an_alloy": false, "strains_along_the_cell_vectors_in_the_plane_percent": [0.0, 0.0], "principal_strains_in_the_plane_percent": [0.0, 0.0], "strain_along_the_growth_percent": -0.0, "mean_bonds_A": {"Ta–O": 1.995}, "mean_B_O_B_angles_degrees": {"in the plane": 180.0, "across the plane": 180.0}, "electronic_permittivity_r2scan": 4.91, "share_of_exact_exchange": 0.204, "orbitals_of_the_edges_r2scan": {"valence": {"O 2p": 1.0}, "conduction": {"Ta 5d": 1.0}}, "gap_eV": {"r²SCAN": 2.626, "HSE06": 3.579, "dielectric-dependent hybrid": 3.922, "that hybrid with spin–orbit coupling": 3.775}, "structure_before_relaxing_A": {"symbols": ["O", "O", "O", "O", "O", "O", "O", "O", "O", "O", "O", "O", "Ta", "Ta", "Ta", "Ta", "K", "K", "K", "K"], "cell": [[5.643, 0.0, 0.0], [0.0, 5.643, 0.0], [0.0, 0.0, 7.98]], "positions": [[1.269675, 1.551825, -0.19951], [4.091175, 1.269675, 0.19951], [1.551825, 4.373325, -0.19951], [4.373325, 4.091175, 0.19951], [0.282136, 0.0, 1.995], [2.539364, 2.8215, 1.995], [1.269675, 1.551825, 4.18951], [4.091175, 1.269675, 3.79049], [1.551825, 4.373325, 4.18951], [4.373325, 4.091175, 3.79049], [-0.282136, 0.0, 5.985], [3.103636, 2.8215, 5.985], [0.0, 0.0, 0.0], [2.8215, 2.8215, 0.0], [0.0, 0.0, 3.99], [2.8215, 2.8215, 3.99], [2.8215, 0.0, 1.995], [0.0, 2.8215, 1.995], [2.8215, 0.0, 5.985], [0.0, 2.8215, 5.985]]}, "structure_after_relaxing_A": {"symbols": ["O", "O", "O", "O", "O", "O", "O", "O", "O", "O", "O", "O", "Ta", "Ta", "Ta", "Ta", "K", "K", "K", "K"], "cell": [[5.643, 0.0, 0.0], [0.0, 5.643, 0.0], [0.0, 0.0, 7.979833]], "positions": [[1.410542, 1.410984, 7.979311], [4.232042, 1.410516, 0.000522], [1.410958, 4.232484, 7.979311], [4.232458, 4.232016, 0.000522], [0.000791, -5.2e-05, 1.994958], [2.820709, 2.821448, 1.994958], [1.410542, 1.410984, 3.990439], [4.232042, 1.410516, 3.989395], [1.410958, 4.232484, 3.990439], [4.232458, 4.232016, 3.989395], [5.642209, 5.2e-05, 5.984875], [2.822291, 2.821552, 5.984875], [0.0, -0.0, 0.0], [2.8215, 2.8215, 0.0], [0.0, -0.0, 3.989917], [2.8215, 2.8215, 3.989917], [2.821659, -0.000217, 1.994958], [-0.000159, 2.821283, 1.994958], [2.821341, 0.000217, 5.984875], [0.000159, 2.821717, 5.984875]]}}], "superlattice": {"thicknesses_A": {"CaZr₀.₂₅Sn₀.₇₅O₃": 21.7, "KTaO₃": 25.9}, "atoms_held": [1, 3, 6, 8, 11, 14, 17, 20, 23, 26, 29, 31, 34, 36, 39, 42, 45, 48, 51, 53, 56, 59, 63, 66, 70, 73, 76, 79, 82, 85, 89, 92, 95, 98, 102, 105, 108, 111, 115, 118], "structure_before_relaxing_A": {"symbols": ["O", "O", "O", "O", "O", "O", "O", "O", "O", "O", "O", "O", "O", "O", "O", "O", "O", "O", "O", "O", "O", "O", "O", "O", "O", "O", "O", "O", "O", "O", "O", "O", "O", "Zr", "Zr", "Zr", "Sn", "Sn", "Sn", "Sn", "Sn", "Sn", "Sn", "Sn", "Ca", "Ca", "Ca", "Ca", "Ca", "Ca", "Ca", "Ca", "Ca", "Ca", "Ca", "O", "O", "O", "O", "O", "O", "O", "O", "O", "O", "O", "O", "O", "O", "O", "O", "O", "O", "O", "O", "O", "O", "O", "O", "O", "O", "O", "O", "O", "O", "O", "O", "O", "O", "O", "O", "O", "O", "O", "Ta", "Ta", "Ta", "Ta", "Ta", "Ta", "Ta", "Ta", "Ta", "Ta", "Ta", "Ta", "Ta", "K", "K", "K", "K", "K", "K", "K", "K", "K", "K", "K", "K", "K"], "cell": [[5.643, 0.0, 0.0], [0.0, 5.643, 0.0], [-0.034521, 0.104299, 47.678567]], "positions": [[1.106815, 1.802904, 47.263165], [1.128783, 1.736532, 7.491547], [1.11623, 1.774459, 15.398496], [3.919112, 1.176198, 8.311094], [3.906559, 1.214125, 16.218043], [1.676814, 4.609028, 47.274422], [1.698782, 4.542656, 7.502804], [1.686229, 4.580583, 15.409753], [4.489111, 3.982322, 8.322351], [4.476558, 4.020249, 16.2293], [0.562509, 0.216091, 2.000554], [0.549956, 0.254018, 9.907503], [0.537403, 0.291945, 17.814452], [2.224471, 3.047798, 1.983824], [2.211918, 3.085725, 9.890773], [2.199365, 3.123652, 17.797722], [1.134221, 1.69467, 4.389679], [1.121668, 1.732597, 12.296628], [1.109115, 1.770524, 20.203577], [3.953238, 1.168139, 3.514024], [3.940685, 1.206066, 11.420973], [3.928132, 1.243993, 19.327922], [1.677209, 4.512788, 4.392925], [1.664656, 4.550715, 12.299874], [1.652103, 4.588642, 20.206823], [4.496226, 3.986257, 3.51727], [4.483673, 4.024184, 11.424219], [4.47112, 4.062111, 19.331168], [5.067938, 5.464836, 5.906395], [5.055385, 5.502763, 13.813344], [3.405976, 2.633129, 5.923125], [3.393423, 2.671056, 13.830074], [3.38087, 2.708983, 21.737023], [-0.0, -0.0, -0.0], [5.630447, 0.037927, 7.906949], [5.617894, 0.075854, 15.813898], [2.808947, 2.859427, 7.906949], [2.796394, 2.897354, 15.813898], [5.636724, 0.018964, 3.953475], [5.624171, 0.056891, 11.860424], [5.611618, 0.094818, 19.767373], [2.815224, 2.840464, 3.953475], [2.802671, 2.878391, 11.860424], [2.790118, 2.916318, 19.767373], [2.871451, 5.381844, 1.985059], [2.858898, 5.419771, 9.892008], [2.846345, 5.457698, 17.798957], [5.570963, 2.570081, 1.998906], [5.55841, 2.608008, 9.905855], [5.545857, 2.645935, 17.812804], [2.758996, 0.299084, 5.92189], [2.746443, 0.337011, 13.828839], [0.059485, 3.110846, 5.908043], [0.046932, 3.148773, 13.814992], [0.034379, 3.1867, 21.721941], [1.376021, 1.515283, 23.738546], [1.376021, 1.515283, 31.718379], [1.376021, 1.515283, 39.698212], [4.197521, 1.514815, 23.73959], [4.197521, 1.514815, 31.719423], [4.197521, 1.514815, 39.699256], [4.232042, 1.410516, 0.000522], [1.376437, 4.336783, 23.738546], [1.376437, 4.336783, 31.718379], [1.376437, 4.336783, 39.698212], [4.197937, 4.336315, 23.73959], [4.197937, 4.336315, 31.719423], [4.197937, 4.336315, 39.699256], [4.232458, 4.232016, 0.000522], [5.60927, 0.104247, 25.734026], [5.60927, 0.104247, 33.713859], [5.60927, 0.104247, 41.693692], [2.786188, 2.925747, 25.734026], [2.786188, 2.925747, 33.713859], [2.786188, 2.925747, 41.693692], [1.376021, 1.515283, 27.729507], [1.376021, 1.515283, 35.70934], [1.376021, 1.515283, 43.689173], [4.197521, 1.514815, 27.728463], [4.197521, 1.514815, 35.708296], [4.197521, 1.514815, 43.688129], [1.376437, 4.336783, 27.729507], [1.376437, 4.336783, 35.70934], [1.376437, 4.336783, 43.689173], [4.197937, 4.336315, 27.728463], [4.197937, 4.336315, 35.708296], [4.197937, 4.336315, 43.688129], [5.607688, 0.104351, 21.74411], [5.607688, 0.104351, 29.723943], [5.607688, 0.104351, 37.703776], [5.607688, 0.104351, 45.683609], [2.78777, 2.925851, 29.723943], [2.78777, 2.925851, 37.703776], [2.78777, 2.925851, 45.683609], [5.608479, 0.104299, 23.739068], [5.608479, 0.104299, 31.718901], [5.608479, 0.104299, 39.698734], [2.786979, 2.925799, 23.739068], [2.786979, 2.925799, 31.718901], [2.786979, 2.925799, 39.698734], [2.8215, 2.8215, -0.0], [5.608479, 0.104299, 27.728985], [5.608479, 0.104299, 35.708818], [5.608479, 0.104299, 43.688651], [2.786979, 2.925799, 27.728985], [2.786979, 2.925799, 35.708818], [2.786979, 2.925799, 43.688651], [2.787138, 0.104082, 25.734026], [2.787138, 0.104082, 33.713859], [2.787138, 0.104082, 41.693692], [5.60832, 2.925582, 25.734026], [5.60832, 2.925582, 33.713859], [5.60832, 2.925582, 41.693692], [2.78682, 0.104516, 21.74411], [2.78682, 0.104516, 29.723943], [2.78682, 0.104516, 37.703776], [2.78682, 0.104516, 45.683609], [5.608638, 2.926016, 29.723943], [5.608638, 2.926016, 37.703776], [5.608638, 2.926016, 45.683609]]}, "structure_after_relaxing_A": {"symbols": ["O", "O", "O", "O", "O", "O", "O", "O", "O", "O", "O", "O", "O", "O", "O", "O", "O", "O", "O", "O", "O", "O", "O", "O", "O", "O", "O", "O", "O", "O", "O", "O", "O", "Zr", "Zr", "Zr", "Sn", "Sn", "Sn", "Sn", "Sn", "Sn", "Sn", "Sn", "Ca", "Ca", "Ca", "Ca", "Ca", "Ca", "Ca", "Ca", "Ca", "Ca", "Ca", "O", "O", "O", "O", "O", "O", "O", "O", "O", "O", "O", "O", "O", "O", "O", "O", "O", "O", "O", "O", "O", "O", "O", "O", "O", "O", "O", "O", "O", "O", "O", "O", "O", "O", "O", "O", "O", "O", "O", "Ta", "Ta", "Ta", "Ta", "Ta", "Ta", "Ta", "Ta", "Ta", "Ta", "Ta", "Ta", "Ta", "K", "K", "K", "K", "K", "K", "K", "K", "K", "K", "K", "K", "K"], "cell": [[5.643, 0.0, 0.0], [0.0, 5.643, 0.0], [-0.034521, 0.104299, 47.678567]], "positions": [[1.16093, 1.810466, 47.599711], [1.128783, 1.736532, 7.491547], [1.114744, 1.769751, 15.376269], [3.919112, 1.176198, 8.311094], [3.883534, 1.201357, 16.205579], [1.657025, 4.567359, 47.603219], [1.698782, 4.542656, 7.502804], [1.679929, 4.582111, 15.417081], [4.489111, 3.982322, 8.322351], [4.470012, 4.023259, 16.257191], [0.500379, 0.190128, 2.030921], [0.549956, 0.254018, 9.907503], [0.504657, 0.31515, 17.807254], [2.320083, 2.987998, 1.998059], [2.211918, 3.085725, 9.890773], [2.208508, 3.097743, 17.774626], [1.133196, 1.690768, 4.389918], [1.121668, 1.732597, 12.296628], [0.993451, 1.839715, 20.140114], [3.933052, 1.143148, 3.536609], [3.940685, 1.206066, 11.420973], [3.921062, 1.278592, 19.353792], [1.683453, 4.509214, 4.381442], [1.664656, 4.550715, 12.299874], [1.503964, 4.4944, 20.064558], [4.512367, 3.959459, 3.530685], [4.483673, 4.024184, 11.424219], [4.393575, 4.098469, 19.469469], [5.06121, 5.453452, 5.915049], [5.055385, 5.502763, 13.813344], [3.414178, 2.626025, 5.935572], [3.393423, 2.671056, 13.830074], [3.156525, 2.906247, 21.804964], [0.010793, -0.035706, 0.019361], [5.630447, 0.037927, 7.906949], [5.606562, 0.090923, 15.811764], [2.808947, 2.859427, 7.906949], [2.79391, 2.896055, 15.806089], [5.620544, 0.013399, 3.972975], [5.624171, 0.056891, 11.860424], [5.601898, 0.119058, 19.760664], [2.830237, 2.833845, 3.978973], [2.802671, 2.878391, 11.860424], [2.715173, 2.891518, 19.756006], [2.83137, 5.400625, 1.978561], [2.858898, 5.419771, 9.892008], [2.817429, 5.454597, 17.798227], [5.592976, 2.577147, 1.973841], [5.55841, 2.608008, 9.905855], [5.535713, 2.694721, 17.879462], [2.754568, 0.295136, 5.922969], [2.746443, 0.337011, 13.828839], [0.064609, 3.107606, 5.910579], [0.046932, 3.148773, 13.814992], [-0.039658, 3.208394, 21.682708], [1.338159, 1.552101, 23.609882], [1.376021, 1.515283, 31.718379], [1.376733, 1.52237, 39.687499], [4.19121, 1.496379, 23.853589], [4.197521, 1.514815, 31.719423], [4.195999, 1.522534, 39.699306], [3.986315, 1.289467, 0.371104], [1.360891, 4.293546, 23.601998], [1.376437, 4.336783, 31.718379], [1.377359, 4.341309, 39.686797], [4.225189, 4.308256, 23.85973], [4.197937, 4.336315, 31.719423], [4.195514, 4.341037, 39.698546], [4.372802, 4.020892, 0.376737], [5.696371, 0.097742, 25.740234], [5.60927, 0.104247, 33.713859], [5.625855, 0.112219, 41.674274], [2.73027, 2.92133, 25.736277], [2.786188, 2.925747, 33.713859], [2.765081, 2.936508, 41.691586], [1.385551, 1.516895, 27.754857], [1.376021, 1.515283, 35.70934], [1.379154, 1.532831, 43.706069], [4.208621, 1.517724, 27.707434], [4.197521, 1.514815, 35.708296], [4.1968, 1.538682, 43.635661], [1.386486, 4.338856, 27.755315], [1.376437, 4.336783, 35.70934], [1.377822, 4.346564, 43.70815], [4.205457, 4.340739, 27.708562], [4.197937, 4.336315, 35.708296], [4.187824, 4.351801, 43.637514], [5.372994, -0.01439, 21.830222], [5.602904, 0.104492, 29.724209], [5.607688, 0.104351, 37.703776], [5.504207, 0.112583, 45.624516], [2.803168, 2.925772, 29.72369], [2.78777, 2.925851, 37.703776], [2.896499, 2.927559, 45.710337], [5.597324, 0.188539, 23.744947], [5.608479, 0.104299, 31.718901], [5.609027, 0.110098, 39.699543], [2.820525, 2.99442, 23.732183], [2.786979, 2.925799, 31.718901], [2.785023, 2.931764, 39.691521], [2.755969, 2.805126, 0.012357], [5.61799, 0.105409, 27.734337], [5.608479, 0.104299, 35.708818], [5.607981, 0.135157, 43.68544], [2.787406, 2.926748, 27.729602], [2.786979, 2.925799, 35.708818], [2.799682, 2.955718, 43.67026], [2.792629, 0.118214, 25.75442], [2.787138, 0.104082, 33.713859], [2.78544, 0.118626, 41.68001], [5.623009, 2.945652, 25.758151], [5.60832, 2.925582, 33.713859], [5.611414, 2.940462, 41.680009], [2.772892, 0.194831, 21.762167], [2.792298, 0.104347, 29.728257], [2.78682, 0.104516, 37.703776], [2.78533, 0.146575, 45.625099], [5.610254, 2.925975, 29.728052], [5.608638, 2.926016, 37.703776], [5.599977, 2.966051, 45.623529]]}}, "run_times": ["r²SCAN relaxation of a strained layer in the DFT code, 4 runs (20 atoms): 20 to 52 s each on 16 vCPUs (AMD EPYC, Intel Xeon).", "r²SCAN bands and permittivity of a strained layer in the DFT code, 2 runs (20 atoms): 50 to 71 s each on 16 vCPUs (AMD EPYC).", "r²SCAN, HSE06, dielectric-dependent hybrid and spin–orbit levels of a strained layer in the DFT code, 2 runs (20 atoms): 105 to 242 s each on 16 vCPUs (AMD EPYC, Intel Xeon).", "r²SCAN relaxation of the superlattice (120 atoms): 217 s on 16 vCPUs (AMD EPYC)."]}